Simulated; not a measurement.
{"formula": "BaCu2SnSe3S", "space_group": "P1", "property": "electric field gradients and quadrupole couplings", "method": {"name": "r²SCAN+rVV10", "program": "our DFT code", "known_error": "In our tests on 74 crystals, 83 quadrupole couplings of various elements lay typically 10% from the measured ones, and within 25% four times in five, though small ones can be far off."}, "notes": ["The gradients are for atoms at rest. Vzz is the tensor's principal value of largest size. A coupling is the size of eQVzz/h, for the isotope's tabulated quadrupole moment Q (Stone, IAEA, INDC(NDS)-0833, 2021). A site's number counts its element's sites in the structure's order.", "Spin–orbit coupling is left out, which can move the gradients at and beside Sn. In our tests it moved some heavy elements' by next to nothing, and Bi's in Bi₂Se₃ by over half.", "The remaining notes are on the crystal's structure and ground state.", "r²SCAN+rVV10 puts Cu's and Ag's filled d levels too high, so such a compound's gap is typically 0.6 to 1.1 eV too narrow, and can close."], "caution": "The crystal's structure or ground state is in some doubt; see the notes after the results.", "values": {"sites": {"Ba": {"Vzz_1e21_V_per_m2": 5.39, "asymmetry": 0.73, "isotope": "137Ba", "quadrupole_coupling_size_MHz": 30.8, "highest_NQR_line_MHz": 16.7}, "Cu1": {"Vzz_1e21_V_per_m2": 8.14, "asymmetry": 0.39, "Vzz_axis": "at 89° to its shortest bond (to S)", "isotope": "63Cu", "quadrupole_coupling_size_MHz": 43.3, "highest_NQR_line_MHz": 22.2}, "Cu2": {"Vzz_1e21_V_per_m2": 8.07, "asymmetry": 0.61, "Vzz_axis": "at 83° to its shortest bond (to S)", "isotope": "63Cu", "quadrupole_coupling_size_MHz": 42.9, "highest_NQR_line_MHz": 22.7}, "Sn": {"Vzz_1e21_V_per_m2": 3.31, "asymmetry": 0.33}, "Se1": {"Vzz_1e21_V_per_m2": 28.1, "asymmetry": 0.57}, "Se2": {"Vzz_1e21_V_per_m2": 26.7, "asymmetry": 0.61}, "Se3": {"Vzz_1e21_V_per_m2": 28.3, "asymmetry": 0.46}, "S": {"Vzz_1e21_V_per_m2": 11.0, "asymmetry": 0.71, "isotope": "33S", "quadrupole_coupling_size_MHz": 18.5, "highest_NQR_line_MHz": 9.97}}}, "structure": {"cell": {"a": 6.521, "b": 6.429, "c": 6.501, "alpha": 60.07, "beta": 60.65, "gamma": 78.35}, "sites": [["Ba", "1a", 0, 0, 0], ["Cu", "1a", 0.3842, 0.7871, 0.3246], ["Cu", "1a", 0.6174, 0.2176, 0.5267], ["Sn", "1a", 0.4935, 0.4871, 1.0019], ["Se", "1a", 0.1437, 0.4969, 0.4133], ["Se", "1a", 0.4964, 0.8526, 0.582], ["Se", "1a", 0.8414, 0.4907, 0.0769], ["S", "1a", 0.4998, 0.1378, 0.9413]], "relaxed_in": "r²SCAN+rVV10", "starting_structure": "a calculated one from the Open Quantum Materials Database"}, "ground_state": {"method": "r²SCAN+rVV10", "program": "our DFT code", "energy_above_hull_meV_per_atom": 35, "magnetic_order": "none"}, "repeats": [{"of": "a calculation of field gradients", "report": ["Electric field gradients at Cu, by VASP in r²SCAN+rVV10, for the crystal at rest. Vzz is the tensor's principal value of largest size, in 10²¹ V/m², and η its asymmetry. C_Q is the size of eQVzz/h, for ⁶³Cu, which has spin 3/2 and Q = −220 mb. Every atom is held where it was in our DFT code's calculation of the field gradients.", "Cu1: Vzz = +8.35 at 89° to its shortest bond (to S) and η = 0.39, so ⁶³Cu has C_Q = 44.4 MHz and its NQR line at 22.8 MHz.", "Cu2: Vzz = +8.28 at 83° to its shortest bond (to S) and η = 0.62, so ⁶³Cu has C_Q = 44.1 MHz and its NQR line at 23.4 MHz.", "Of these sites Cu1 counts, since its gradient is the largest, but for the NQR line, which is highest at Cu2.", "Vzz at other sites: Ba +5.23, Sn +3.15, Se1 +27.2, Se2 +25.9, Se3 +27.4, S +10.7.", "Spin–orbit coupling is left out, which can move the gradients at and beside Sn.", "In our tests in r²SCAN, gradients of over 10²¹ V/m² differed between the two codes by 2.5% in the median, and by 14% or more at one site in ten.", "The number of sites follows from the structure, which the repeat holds, so it isn't checked."]}], "notes_on_the_results": {"notes": ["By Löwdin's projections, Cu1's d orbitals hold 9.80 electrons, and dxy + dx²−y² − (dxz + dyz)/2 − dz² is −0.05, with z along the axis of Vzz; Cu2's d orbitals hold 9.80 electrons, and dxy + dx²−y² − (dxz + dyz)/2 − dz² is −0.06, with z along the axis of Vzz. These counts move charge from anions to cations, so they compare only between sites with like neighbours, and to about 0.03 electron. A positive imbalance makes Vzz more positive, but uneven p orbitals, which aren't counted, often outweigh it.", "The remaining notes are on the crystal's structure and ground state.", "The crystal's relaxation moved far from the starting structure."]}, "run_times": {"this_property": ["Our DFT code, r²SCAN+rVV10 single point with electric field gradients (8 atoms, 6×6×6 k-mesh): 23 s on 16 vCPUs (AMD EPYC).", "Our DFT code, r²SCAN+rVV10 single point (8 atoms, 6×6×6 k-mesh): 40 s on 16 vCPUs (AMD EPYC).", "Together these used 17 vCPU-minutes."]}}